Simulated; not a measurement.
{"material": "amorphous SiO₂/largely crystalline HfO₂ with an oxide layer of Sc", "family": "dipole layers between amorphous silica and largely crystalline hafnia", "design": {"dopant": "Sc", "codopant": null, "share": 50}, "added_cations_1e14_per_cm2": {"Sc": 7.26}, "method": "Learned potentials made this structure. NEP89 quenched the two films, and PET-MAD relaxed them, and then, with every mass set to 25 u, melted the middle of the stack at 5000 K, held it at 3200 K for 4.5 ps, cooled it to 1400 K in 9 ps and then to 100 K, and relaxed it. r²SCAN at 500 eV (PAW, Γ point, dipole correction) then relaxed it for up to 12 steps, towards 0.12 eV/Å. Atoms tagged 0 stayed where the potentials put them, and those tagged 2 moved as one body. The undoped stacks' and crystalline oxides' values were calculated beforehand in the DFT code, with the same PAW files. A threshold shift is the vacuum step of a blank, which is the same stack with a layer of HfO₂, less this stack's.", "check_against_measurements": "This method missed its check: for six elements, differences between mean shifts were 0.32 V off, where 0.25 was allowed and predicting no change gives 0.44. That supports a large change's direction, and not its size. The other quantities are unchecked. Measured with Sc alone, in other stacks: −0.05 V for a whole film of its oxide, with fixed charge taken out (Adachi et al., ECS Transactions 11(4), 157, 2007).", "limits": "There is no silicon channel, gate metal or fixed charge, and the layer was put at the interface by hand. The potentials have no explicit long-range electrostatics. PET-MAD's energies favour large dipoles more than r²SCAN's do, so it probably exaggerates differences between layers. The slab's free faces can set its gap. The melt's height is fixed by an assumed volume for each oxide, which the added thickness mostly repeats.", "note": "This is one small glass. Its step scatters from glass to glass by 0.6 to 1.2 V, depending on the layer, so only the mean of many is a prediction. A state's shares are as the DFT code divides it among the atoms, and another division would give other shares.", "zero_of_the_shifts": "The blank only adds HfO₂ to HfO₂, which should shift nothing, yet its vacuum step lies 0.26 ± 0.05 V from that of the stack with no layer, for an unknown cause. So the zero of these shifts is unsure by about that much, and those from the blank were mostly more negative than the measured ones. This layer's mean shift is negative from the blank and positive from the stack with no layer, so the calculation doesn't show which way it moves a threshold.", "threshold_shift_of_all_cells_V": {"mean": -0.062, "standard_error": 0.065, "cells": 127, "mean_from_the_stack_with_no_layer": 0.209}, "r2SCAN": {"vacuum_step_hafnia_less_silica_eV": -1.501, "slab_gap_eV": 4.29, "highest_filled_state_shares": {"Si": 0.01, "O": 0.91, "Hf": 0.0, "Sc": 0.08}, "lowest_empty_state_shares": {"Si": 0.0, "O": 0.39, "Hf": 0.53, "Sc": 0.07}, "threshold_shift_V": -0.277, "largest_force_left_eV_per_angstrom": 0.062, "dopants": {"Sc": {"effective_coordination_number": 4.55, "oxygen_bond_angstrom": 2.054, "share_of_its_oxygens_on_Si": 0.46, "share_of_its_oxygens_on_Hf": 0.46}}, "Si_O_Si_bridges": 43, "oxygens_on_one_Si": 10, "O_O_bonds": 0}, "structure_from_the_learned_potentials": {"cell_angstrom": [10.5, 10.5, 29.0], "elements": "Si O O Si O O O O O O O O O O Si O O O O Si O Si O Si O O O Si O O Si O Si Si O O O O O Si O O Si Si Si Si Si O O O O O O Si Si O O O Si Si Si Si O O O O O O Si Si O O O O O Hf O O Hf Hf O O O Hf Hf O Hf O Hf O O Hf O O O O O O O O O O Hf Hf O Hf O Hf Hf Hf O O Hf O O O O O O O O Hf O O O O O O Hf O O Hf O Hf Hf O Hf O Hf Hf Hf O O O O O O O Sc Sc O O O O Sc O O Sc O O Sc Sc Sc Sc", "tags": "01100000110010110111111101010010011001101110101111100110110000110000011012222112121222122211122222122121112111112111221112112121122211112221212211111111111111111111", "positions_angstrom": [[5.218, 5.362, 8.121], [1.0, 5.578, 11.452], [7.978, 3.848, 9.351], [4.324, 3.213, 6.232], [1.137, 1.319, 6.048], [6.629, 0.207, 6.25], [0.399, 10.289, 8.202], [4.559, 6.758, 7.562], [2.312, 3.434, 10.592], [2.319, 1.041, 12.575], [2.836, 3.386, 5.59], [2.194, 7.564, 6.778], [0.62, 7.932, 10.086], [7.838, 1.337, 8.367], [1.271, 2.851, 9.493], [9.276, 6.06, 10.208], [4.456, 1.588, 6.361], [9.492, 9.825, 10.103], [5.389, 7.057, 11.907], [9.087, 2.566, 16.19], [5.341, 5.513, 9.71], [4.434, 9.825, 9.526], [3.541, 0.367, 10.367], [5.966, 2.755, 11.99], [0.028, 6.51, 5.629], [10.32, 0.443, 12.409], [10.154, 7.907, 7.783], [10.471, 6.788, 11.104], [5.563, 3.87, 5.356], [4.366, 4.037, 7.654], [1.1, 0.32, 13.371], [4.326, 9.26, 6.409], [7.028, 4.199, 6.058], [9.293, 4.79, 9.206], [7.636, 3.385, 16.1], [3.38, 8.829, 8.774], [7.637, 2.713, 6.266], [5.548, 9.172, 10.521], [4.485, 2.053, 12.237], [1.472, 2.885, 6.326], [3.507, 5.427, 11.669], [6.4, 8.948, 13.357], [5.492, 8.662, 12.087], [0.607, 7.782, 6.459], [2.176, 4.544, 11.809], [0.201, 0.11, 6.58], [10.001, 0.709, 10.818], [5.851, 4.379, 12.012], [1.408, 9.321, 13.845], [6.86, 2.297, 13.224], [10.034, 7.394, 12.512], [1.792, 2.91, 7.918], [9.182, 0.542, 6.269], [5.043, 5.599, 11.305], [7.734, 2.282, 9.691], [9.522, 5.233, 7.679], [6.327, 2.225, 10.491], [0.786, 1.413, 10.102], [10.381, 8.952, 9.015], [7.81, 1.194, 6.766], [5.103, 0.162, 6.802], [3.623, 8.076, 7.348], [10.498, 3.808, 9.563], [8.796, 1.76, 10.779], [5.194, 0.178, 8.41], [0.514, 9.245, 5.745], [6.644, 5.122, 7.353], [0.252, 3.848, 5.853], [9.777, 5.136, 6.092], [3.727, 0.646, 11.924], [2.061, 3.9, 13.312], [8.309, 4.967, 5.37], [0.099, 9.86, 19.912], [5.418, 8.471, 21.82], [5.419, 5.752, 21.635], [1.921, 7.007, 23.217], [1.92, 5.753, 21.635], [1.916, 2.306, 18.033], [8.936, 6.049, 19.609], [5.416, 1.751, 23.208], [0.132, 1.89, 19.746], [3.666, 0.458, 23.573], [3.602, 9.897, 19.896], [7.167, 9.589, 22.105], [0.168, 4.344, 22.123], [1.915, 3.226, 21.826], [3.729, 8.646, 18.204], [7.165, 2.899, 23.643], [8.915, 1.751, 23.211], [8.918, 3.23, 21.83], [1.752, 4.87, 17.825], [3.715, 3.395, 18.021], [8.994, 2.21, 17.849], [7.167, 8.153, 23.639], [1.911, 0.503, 21.622], [8.922, 5.758, 21.641], [8.915, 0.504, 21.622], [1.92, 8.473, 21.819], [0.204, 7.158, 19.805], [0.166, 2.898, 23.644], [5.416, 0.5, 21.621], [2.054, 6.515, 14.744], [3.668, 4.341, 22.115], [1.951, 0.85, 19.513], [0.037, 8.878, 16.083], [5.365, 6.029, 19.506], [3.67, 8.155, 23.638], [1.946, 6.089, 19.486], [7.086, 3.449, 18.276], [0.272, 3.415, 18.331], [7.25, 9.864, 19.962], [3.205, 3.572, 15.972], [5.419, 7.005, 23.218], [4.223, 9.727, 12.623], [1.927, 7.572, 17.982], [5.476, 4.708, 17.961], [7.165, 0.457, 23.578], [3.671, 5.71, 23.59], [10.054, 6.015, 15.373], [8.775, 4.827, 17.982], [3.656, 9.117, 16.128], [3.669, 9.59, 22.101], [7.157, 4.606, 19.991], [3.666, 7.174, 19.758], [7.169, 5.71, 23.595], [7.196, 1.916, 19.648], [8.919, 8.476, 21.828], [8.801, 9.964, 17.867], [8.905, 0.732, 19.51], [5.418, 3.226, 21.824], [0.176, 5.711, 23.598], [1.915, 1.751, 23.21], [0.153, 4.633, 19.962], [5.432, 0.815, 19.475], [7.068, 8.56, 18.238], [5.358, 7.415, 17.946], [0.17, 9.592, 22.104], [0.163, 0.457, 23.579], [8.921, 7.008, 23.224], [0.19, 8.601, 18.281], [7.168, 4.344, 22.12], [5.47, 9.903, 18.088], [3.666, 2.899, 23.639], [0.173, 8.154, 23.637], [8.968, 1.265, 15.3], [9.026, 7.379, 18.028], [4.564, 1.191, 14.774], [6.732, 0.034, 15.647], [8.506, 6.239, 16.382], [1.831, 9.87, 15.856], [1.373, 1.118, 14.808], [10.456, 3.418, 16.202], [7.527, 8.045, 16.216], [1.79, 10.099, 17.909], [8.583, 9.802, 15.815], [3.614, 4.619, 19.81], [3.734, 1.927, 19.608], [1.522, 4.924, 15.566], [7.15, 7.131, 19.708], [5.459, 2.21, 17.767], [6.48, 1.887, 15.082], [5.142, 9.726, 14.823], [3.01, 2.41, 14.364], [0.472, 7.486, 14.26]]}, "structure_after_r2SCAN": {"cell_angstrom": [10.5, 10.5, 29.0], "elements": "Si O O Si O O O O O O O O O O Si O O O O Si O Si O Si O O O Si O O Si O Si Si O O O O O Si O O Si Si Si Si Si O O O O O O Si Si O O O Si Si Si Si O O O O O O Si Si O O O O O Hf O O Hf Hf O O O Hf Hf O Hf O Hf O O Hf O O O O O O O O O O Hf Hf O Hf O Hf Hf Hf O O Hf O O O O O O O O Hf O O O O O O Hf O O Hf O Hf Hf O Hf O Hf Hf Hf O O O O O O O Sc Sc O O O O Sc O O Sc O O Sc Sc Sc Sc", "tags": "01100000110010110111111101010010011001101110101111100110110000110000011012222112121222122211122222122121112111112111221112112121122211112221212211111111111111111111", "positions_angstrom": [[5.218, 5.362, 8.121], [0.94, 5.624, 11.444], [7.921, 3.846, 9.345], [4.324, 3.213, 6.232], [1.137, 1.319, 6.048], [6.629, 0.207, 6.25], [0.399, 10.289, 8.202], [4.559, 6.758, 7.562], [2.261, 3.457, 10.555], [2.255, 0.976, 12.424], [2.836, 3.386, 5.59], [2.194, 7.564, 6.778], [0.622, 7.944, 10.08], [7.838, 1.337, 8.367], [1.225, 2.848, 9.471], [9.222, 6.069, 10.158], [4.456, 1.588, 6.361], [9.428, 9.813, 10.046], [5.375, 7.037, 11.91], [9.078, 2.445, 15.859], [5.327, 5.515, 9.708], [4.451, 9.805, 9.502], [3.572, 0.357, 10.33], [5.887, 2.742, 12.012], [0.028, 6.51, 5.629], [10.239, 0.401, 12.334], [10.154, 7.907, 7.783], [10.398, 6.808, 11.05], [5.563, 3.87, 5.356], [4.366, 4.037, 7.654], [1.045, 0.261, 13.234], [4.326, 9.26, 6.409], [7.028, 4.199, 6.058], [9.246, 4.776, 9.189], [7.625, 3.254, 15.82], [3.38, 8.829, 8.774], [7.637, 2.713, 6.266], [5.584, 9.122, 10.443], [4.38, 2.054, 12.226], [1.472, 2.885, 6.326], [3.458, 5.434, 11.642], [6.5, 8.968, 13.219], [5.539, 8.641, 12.004], [0.607, 7.782, 6.459], [2.111, 4.572, 11.755], [0.201, 0.11, 6.58], [9.933, 0.702, 10.758], [5.788, 4.364, 12.001], [1.435, 9.259, 13.614], [6.672, 2.278, 13.303], [9.887, 7.443, 12.411], [1.792, 2.91, 7.918], [9.182, 0.542, 6.269], [5.0, 5.591, 11.295], [7.675, 2.28, 9.691], [9.522, 5.233, 7.679], [6.276, 2.206, 10.514], [0.73, 1.41, 10.068], [10.381, 8.952, 9.015], [7.81, 1.194, 6.766], [5.103, 0.162, 6.802], [3.623, 8.076, 7.348], [10.446, 3.794, 9.554], [8.74, 1.763, 10.775], [5.194, 0.178, 8.41], [0.514, 9.245, 5.745], [6.644, 5.122, 7.353], [0.252, 3.848, 5.853], [9.777, 5.136, 6.092], [3.711, 0.598, 11.889], [1.941, 3.881, 13.226], [8.309, 4.967, 5.37], [0.066, 9.784, 19.585], [5.38, 8.395, 21.488], [5.382, 5.676, 21.304], [1.884, 6.931, 22.886], [1.883, 5.677, 21.304], [1.902, 2.211, 17.713], [8.907, 5.97, 19.279], [5.378, 1.675, 22.877], [0.112, 1.81, 19.424], [3.629, 0.382, 23.242], [3.587, 9.817, 19.597], [7.13, 9.513, 21.774], [0.131, 4.268, 21.792], [1.878, 3.15, 21.495], [3.701, 8.522, 17.93], [7.127, 2.822, 23.312], [8.877, 1.675, 22.88], [8.88, 3.154, 21.499], [1.745, 4.765, 17.515], [3.685, 3.328, 17.721], [8.988, 2.113, 17.534], [7.129, 8.077, 23.308], [1.874, 0.427, 21.291], [8.884, 5.681, 21.31], [8.877, 0.428, 21.291], [1.882, 8.397, 21.488], [0.162, 7.08, 19.484], [0.128, 2.822, 23.313], [5.379, 0.424, 21.29], [2.051, 6.473, 14.5], [3.63, 4.265, 21.784], [1.934, 0.769, 19.19], [0.047, 8.804, 15.808], [5.351, 5.94, 19.188], [3.632, 8.079, 23.307], [1.903, 6.002, 19.165], [7.09, 3.372, 17.962], [0.256, 3.318, 18.002], [7.206, 9.792, 19.63], [3.267, 3.518, 15.696], [5.381, 6.929, 22.887], [4.256, 9.682, 12.549], [1.892, 7.469, 17.681], [5.459, 4.605, 17.663], [7.127, 0.381, 23.247], [3.634, 5.634, 23.259], [10.057, 5.96, 15.147], [8.73, 4.758, 17.651], [3.652, 8.897, 15.872], [3.631, 9.514, 21.77], [7.139, 4.529, 19.67], [3.639, 7.071, 19.458], [7.131, 5.634, 23.264], [7.161, 1.832, 19.303], [8.881, 8.4, 21.496], [8.779, 9.874, 17.55], [8.89, 0.648, 19.171], [5.381, 3.149, 21.492], [0.138, 5.634, 23.267], [1.877, 1.675, 22.879], [0.117, 4.551, 19.628], [5.421, 0.707, 19.146], [7.048, 8.475, 17.92], [5.345, 7.313, 17.646], [0.132, 9.515, 21.772], [0.126, 0.38, 23.247], [8.883, 6.932, 22.892], [0.153, 8.515, 17.957], [7.13, 4.268, 21.789], [5.426, 9.805, 17.758], [3.628, 2.823, 23.308], [0.135, 8.078, 23.306], [9.126, 1.108, 15.03], [8.982, 7.3, 17.699], [4.332, 0.954, 14.71], [6.719, 0.079, 15.512], [8.453, 6.161, 16.058], [1.897, 9.778, 15.604], [1.339, 1.045, 14.658], [10.42, 3.351, 15.895], [7.464, 7.991, 15.894], [1.804, 9.991, 17.627], [8.549, 9.75, 15.467], [3.577, 4.532, 19.502], [3.746, 1.838, 19.251], [1.509, 4.864, 15.258], [7.131, 7.055, 19.396], [5.462, 2.125, 17.344], [6.103, 1.88, 15.169], [5.197, 9.588, 14.727], [2.93, 2.311, 14.168], [0.462, 7.456, 14.083]]}, "run_times": ["melt and quench of 2 cells with the learned potential PET-MAD, 64 runs (164 atoms): 3,988 to 5,623 s each on 4 vCPUs (AMD EPYC).", "r²SCAN relaxation, 127 runs (164 atoms): 100 to 1,087 s each on 16 vCPUs (AMD EPYC, Intel Xeon).", "HSE06 single point, 4 runs (164 atoms): 388 to 533 s each on 16 vCPUs (AMD EPYC)."]}